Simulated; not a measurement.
{"formula": "Cu6Au5Sb", "space_group": "Immm", "property": "orbital make-up of the electronic states", "method": {"name": "r²SCAN, with Löwdin's projections of the states", "program": "our DFT code", "known_error": "In our tests on 61 crystals, our DFT code and VASP agreed within 0.05 eV on a centre and 1 point on a share nine times in ten, but another choice of orbitals often changes a share by 10 to 60% of itself, and typically moves a centre by 0.1 eV, or by 0.3 for an early metal's d and 0.7 for a metal's p."}, "notes": ["Our DFT code projects the states on free atoms' orbitals, made orthogonal by Löwdin's method, and our own script averages over energy, so counts and shares are approximate.", "A shell's centre is the mean energy of the middle 80% of its filled states, over all its element's atoms, and its marks are the means around their 10% and 90% points. Its count includes its share of the bonds, so a formally empty shell has one too.", "Energies are from the Fermi level, and states are counted down to −12 eV, or −17 for Sb 5s and Sb 5p. A shell may have gaps between its marks, so its centre is a mean and needn't be a level. Weight in a distant band can pull a mark far out, and the centre too.", "Densities of states are of both spins, and are converged to about 5%, except beside narrow peaks and in dips. Those at the Fermi level are averaged over about 0.1 eV, so beside a steep edge they take in its tail.", "These states are calculated without spin–orbit coupling, which would split Au 5d and Sb 5p."], "caution": "Some of these results are doubtful; see the notes after them.", "values": {"filled_shells": {"Cu 3d": {"electrons_per_atom": 9.8, "centre_eV": -2.73, "lower_mark_eV": -4.6, "upper_mark_eV": -1.9}, "Au 5d": {"electrons_per_atom": 9.8, "centre_eV": -4.85, "lower_mark_eV": -6.4, "upper_mark_eV": -2.4}, "Sb 5s": {"electrons_per_atom": 1.8, "centre_eV": -9.88, "lower_mark_eV": -11.9, "upper_mark_eV": -2.1}, "Sb 5p": {"electrons_per_atom": 3.8, "centre_eV": -4.46, "lower_mark_eV": -7.5, "upper_mark_eV": -0.7}}, "states_at_the_fermi_level_per_eV_per_atom": 0.29, "mean_states_per_eV_per_atom_in_ranges_from_the_fermi_level": {"−1.5 to 0 eV": 0.36, "−0.3 to 0 eV": 0.29, "0 to 0.3 eV": 0.28, "0 to 1.5 eV": 0.25}, "shares_at_the_fermi_level_percent": {"Cu 3d": 18, "Sb 5p": 13, "Au 5d": 12, "Sb 5s": 2, "the rest": 55}, "states_at_the_fermi_level_per_eV_per_atom_of_its_element": {"Cu 3d": 0.1, "Au 5d": 0.08, "Sb 5s": 0.077, "Sb 5p": 0.46}}, "structure": {"cell": {"a": 4.15, "b": 6.975, "c": 12.456}, "sites": [["Cu", "4g", 0, 0.2422, 0], ["Cu", "8l", 0, 0.2533, 0.331], ["Au", "2b", 0, 0.5, 0.5], ["Au", "4i", 0, 0, 0.1661], ["Au", "4j", 0.5, 0, 0.3302], ["Sb", "2c", 0.5, 0.5, 0]], "relaxed_in": "r²SCAN", "starting_structure": "a calculated one from the Alexandria database"}, "ground_state": {"method": "r²SCAN", "program": "our DFT code", "energy_above_hull_meV_per_atom": 50, "magnetic_order": "none"}, "notes_on_the_results": {"notes": ["Within 1.5 eV of the Fermi level the density of states, per eV and atom and averaged over about 0.1 eV, is highest (0.49) at the lower end of that range. Within 1.5 eV of the Fermi level it is lowest (0.19) at +1.15 eV.", "The rest of the states lies in shells that aren't named, such as most elements' outer s, or in no orbital, as between the atoms. At the Fermi level it is so large that the named shells are a poor description. Most metals' empty p shells aren't projected on, so their neighbours' counts and shares take in part of that weight."]}, "run_times": {"this_property": ["Our DFT code, r²SCAN single point with density of states (12 atoms, 9×9×9 k-mesh, 17×17×17 k-mesh for the density of states): 1.8 min on 16 vCPUs (Intel Xeon)."]}}